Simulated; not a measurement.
{"formula": "Sr2CaIrO6", "space_group": "I4/m", "property": "magnetic ordering temperature, exchange couplings and magnons", "method": {"name": "r²SCAN linear response, with a classical Monte Carlo", "program": "The DFT code and UppASD 6.0.2"}, "notes": ["These values belong to the calculated collinear order, which may well not be the real one, and another order would have others.", "The spins are turned slightly, with all the electrons free to relax, and the energy is mapped on E = −Σ J e·e over pairs of unit vectors, so a positive J favours parallel spins.", "The model leaves out anisotropy, which can hold a collinear order against a small gain.", "The Curie–Weiss temperature is much rougher than an ordering temperature, and can have the wrong sign where couplings compete.", "A coupling's neighbours are the number of such pairs that an atom of its first site has, on average.", "With the same couplings, quantum spins S would have mean-field and Curie–Weiss temperatures (S + 1)/S times as large as these classical ones.", "An element's sites are numbered as they come in the structure.", "The values leave out spin–orbit coupling.", "The remaining notes are on the crystal's structure and ground state.", "The magnetic orders were compared without spin–orbit coupling, which is strong on Ir, and can change which is lowest.", "r²SCAN can choose the wrong magnetic order, or give one to a crystal that really has none."], "caution": "Some of these results are doubtful; see the notes after them.", "structure": {"cell": {"a": 5.744, "c": 8.324}, "sites": [["Sr", "4d", 0, 0.5, 0.25], ["Ca", "2a", 0, 0, 0], ["Ir", "2b", 0, 0, 0.5], ["O", "4e", 0, 0, 0.2684], ["O", "8h", 0.2105, 0.3319, 0]], "relaxed_in": "r²SCAN", "starting_structure": "a calculated one from the Open Quantum Materials Database"}, "values": {"neel_temperature_K": null, "mean_field_temperature_K": null, "curie_weiss_temperature_K": -283, "model_keeps_the_order": false, "magnon_bandwidth_meV": null, "mean_spins_with_what_they_induce_μB": {"Ir": 2.87}, "chief_couplings": [{"pair": "Ir–Ir", "distance_Å": 5.74, "neighbours": 4, "spins": "parallel", "J_meV": -8.6}, {"pair": "Ir–Ir", "distance_Å": 5.82, "neighbours": 8, "spins": "opposed", "J_meV": -5.4}, {"pair": "Ir–Ir", "distance_Å": 8.12, "neighbours": 4, "spins": "parallel", "J_meV": 0.9}, {"pair": "Ir–Ir", "distance_Å": 8.32, "neighbours": 2, "spins": "parallel", "J_meV": 0.6}]}, "ground_state": {"method": "r²SCAN", "program": "dft", "energy_above_hull_meV_per_atom": 13, "magnetic_order": "antiferromagnetic"}, "notes_on_the_results": {"notes": ["In this calculation it is an insulator. The moments on O1 (0.17 μB) and O2 (0.20 μB) count as induced, and not as spins. Induced moments are by Hirshfeld's partitioning.", "All of one atom's couplings add up to: Ir +13.6 meV. In such a sum each counts as positive where it favours this order. The model fades them out between 7 and 14 Å, and each sum is of the faded ones, though the chief couplings are given whole. In the model, parallel spins lie 43 meV per spin above this order, with the structure held.", "Cooled in UppASD, the model ends in another collinear order, 13 meV per spin below this order. That gain is 65.2% of the cooled state's energy. In that state the Ir–Ir pairs at 5.74 Å that are parallel in this order have a mean cosine of −1.00, and the Ir–Ir pairs at 5.82 Å that are opposed in this order have a mean cosine of 0.00.", "In a classical Monte Carlo (UppASD) the cooled state orders at 86 K, against 151 K in mean field. Since that state isn't the collinear order that was calculated, neither of its temperatures is given as a value. Couplings from small turns may not hold so far from the calculated order, so they suggest only that turning some spins would lower it.", "The response is on a k-mesh of 108 points, with a smearing of 0.05 eV.", "The remaining notes are on the crystal's structure and ground state.", "The crystal lies 13 meV per atom above another structure of this formula, one from the Materials Project in space group P2_1/c.", "Without a U, the gap in r²SCAN of a compound with moments on an open d shell can be several times too narrow."]}, "run_times": {"this_property": ["r²SCAN single point (20 atoms, 64 k-points, spin-polarised, light settings): 15 s on 4 vCPUs (AMD EPYC).", "r²SCAN single point with exchange couplings (20 atoms, 108 k-points, spin-polarised): 2.6 min on 16 vCPUs (Intel Xeon).", "UppASD, classical Heisenberg Monte Carlo temperature scan with the model's ground state (2 spins and 78 couplings per cell, supercells of some thousands of spins): 1.9 min on 2 vCPUs (AMD EPYC).", "Together these used 46 vCPU-minutes."]}}